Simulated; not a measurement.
{"formula": "BiGa(SeO3)3", "space_group": "P2_12_12_1", "property": "spin–orbit splittings at the band edges", "method": {"name": "r²SCAN with spin–orbit coupling", "program": "dft", "known_error": "In our tests on 11 semiconductors with no atom heavier than tellurium, r²SCAN's split-off energies were typically 5% under the measured ones (in Carrier and Wei, arXiv:cond-mat/0403409), while its gaps are usually too narrow, and its spin splittings have had only one test against measurement (Sakano et al., arXiv:1205.3005)."}, "notes": ["The bands, and so the gap, were made self-consistent with spin–orbit coupling, with no atom moved.", "Coordinates of k are in the reciprocal axes of the conventional cell.", "The remaining notes are on the crystal's structure and ground state.", "With spin–orbit coupling a gap in r²SCAN is usually too narrow, so it needn't be nearer the real one than the gap without."], "caution": "The crystal's structure or ground state is in some doubt; see the notes after the results.", "values": {"r²SCAN_gap_without_the_coupling_eV": 4.19, "r²SCAN_gap_with_the_coupling_eV": 3.59, "valence_top_at": "near k = (0.04, 0, 0)", "conduction_bottom_at": "near k = (0, 0.25, 0)", "valence_spin_splitting_meV": 4, "valence_spin_splitting_coefficient_α_eV_Å": 0.05, "conduction_spin_splitting_meV": 34}, "structure": {"cell": {"a": 7.531, "b": 8.63, "c": 12.791}, "sites": [["Bi", "4a", 0.2148, 0.209, 0.0314], ["Ga", "4a", 0.2515, 0.2256, 0.3294], ["Se", "4a", 0.0668, 0.4472, 0.8215], ["Se", "4a", 0.0756, 0.9021, 0.2777], ["Se", "4a", 0.0894, 0.4018, 0.5425], ["O", "4a", 0.039, 0.6414, 0.8264], ["O", "4a", 0.0436, 0.3976, 0.9523], ["O", "4a", 0.0552, 0.08, 0.3336], ["O", "4a", 0.084, 0.6021, 0.5474], ["O", "4a", 0.1189, 0.3784, 0.4126], ["O", "4a", 0.136, 0.8842, 0.9481], ["O", "4a", 0.141, 0.3414, 0.2063], ["O", "4a", 0.1459, 0.9006, 0.7135], ["O", "4a", 0.1689, 0.7898, 0.373]], "relaxed_in": "r²SCAN", "starting_structure": "a calculated one from the Open Quantum Materials Database"}, "ground_state": {"method": "r²SCAN", "program": "dft", "energy_above_hull_meV_per_atom": 0, "magnetic_order": "none"}, "notes_on_the_results": {"notes": ["Without the coupling, neither edge is a threefold level that lies clear of the other bands, so no split-off energy is given.", "Spins at the valence edge: the band's two branches lie 3.6 meV apart. The edge lies 0.035 Å⁻¹ from Γ, where time reversal makes them meet, and 1.0 meV higher than the band there. Near Γ they part by 2αk, with a linear coefficient α of 0.05 eV Å along [1 0 0], under 0.05 along [0 1 0], and next to nothing at right angles to both. The spins turn the opposite way to k as k goes round the point, in Dresselhaus's pattern. Their component along any one axis makes up at most 73% of their squared length, with each direction of k weighted by its splitting squared. Rashba's pattern makes up 0% of the spins' squared length, with the same weights.", "Spins at the conduction edge: the band's two branches lie 34 meV apart. The edge lies 0.182 Å⁻¹ from Γ, where time reversal makes them meet, and 35 meV lower than the band there. That is more than the splitting, so the edge has been moved by something else, and no linear coefficient describes it. Close to Γ the band's branches part by 2αk, with α of 0.26 eV Å across [0 0 1] and 0.06 along it, which doesn't count as the edge's.", "The remaining notes are on the crystal's structure and ground state.", "The ground state's band edges weren't searched for again with spin–orbit coupling, so its gap with that may be too wide.", "Without spin–orbit coupling, a wide gap in r²SCAN of an oxide of Bi is typically within about 10% of the measured edge of absorption."]}, "run_times": {"this_property": ["r²SCAN+SOC single point with band energies (56 atoms, 18 k-points, with a search for the band edges over many further k-points): 14 min on 16 vCPUs (Intel Xeon)."]}}